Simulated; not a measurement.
{"formula": "Cu3Sn", "space_group": "Pmmn", "property": "dilute substitutional solute", "of": {"solute": "La"}, "method": {"name": "r²SCAN supercell, relaxed in a fixed cell and corrected for its strain", "program": "dft", "known_error": "In pure non-magnetic metals, plain r²SCAN missed 22 measured heats of solution by 0.13 eV on average and up to 0.5, 32 changes of volume by 0.6 Å³ and up to 3.8, with transition metals' the worst, and 18 bindings with a vacancy by 0.07 eV and up to 0.2, and all three heats at saturation were 0.3 to 0.7 eV too high; no compound was checked."}, "notes": ["One atom of La took the place of one of Sn or Cu in a supercell of 64 atoms that repeats every 10.2 Å, and the atoms were relaxed in the fixed cell. Each of three unlike sites was calculated.", "An element's sites are numbered in the order in which the structure lists them.", "The values leave out spin–orbit coupling.", "The remaining notes are on the crystal's structure and ground state.", "r²SCAN puts grey tin, the reference for Sn, about 0.1 eV per atom too far below white tin, the metal (against the real difference in Mehl et al., arXiv:2010.07168). So a metal's formation energy can be about 0.1 eV too high for each Sn atom, as our fit to measured intermetallics also finds, with a wide scatter. That changes its energy above the hull only where elemental Sn is a competing phase."], "caution": "The crystal's structure or ground state is in some doubt; see the notes after the results.", "structure": {"origin_choice": 2, "cell": {"a": 4.288, "b": 5.46, "c": 4.792}, "sites": [["Cu", "2a", 0.25, 0.25, 0.201], ["Cu", "4e", 0.25, 0.503, 0.6553], ["Sn", "2b", 0.25, 0.75, 0.1578]], "relaxed_in": "r²SCAN", "starting_structure": "a calculated one from the Materials Project"}, "values": {"replaces": "Sn", "heat_of_solution_from_its_element_eV": 0.4, "chemical_potential_of_the_replaced_atom_for_that_heat_from_its_element_eV": 0.0, "heat_of_solution_at_saturation_eV": 3.0, "change_of_volume_Å3_per_solute_atom": 16.9}, "ground_state": {"method": "r²SCAN", "program": "dft", "energy_above_hull_meV_per_atom": 32, "magnetic_order": "none"}, "notes_on_the_results": {"notes": ["Its heat of solution on Sn is 0.40 eV, counted from double hcp La (space group P6_3/mmc). By these energies the host lies above a mixture of other phases, and so can't grow in equilibrium. The conditions that those would set stand in for its growth, with a chemical potential, counted from the element at 0 K, of 0.00 eV for Sn. The heat would be 1.17 eV on Cu1 and 1.41 eV on Cu2. At saturation the heat on Sn is 3.00 eV, with chemical potentials, counted from the elements at 0 K, of −2.61 eV for La and 0.00 eV for Sn, in equilibrium with elemental Cu, elemental Sn and solid LaCu₉Sn₄ (structure by analogy). That heat depends on how stable solid LaCu₉Sn₄ really is, for which only a predicted structure was used. The higher the heat at saturation, the less dissolves. The host lies 32 meV per atom above its competing phases of other formulas, and is taken as level with them for the chemical potentials, which is a convention: setting them by the host and some of those phases could move a heat by many times that much.", "With the La on Sn, relaxing moves the nearest atoms: 12 Cu by 0.05 to 0.33 Å outwards. The La ends 0.21 Å off the site, and as nearest neighbours has 12 Cu at 2.90 to 2.97 Å. By the cell's stress and the host's bulk modulus, each atom of La would swell the crystal by 16.9 Å³, or 120% of a mean atom's volume. For the fixed cell's strain, 0.08 eV has been taken off its energy there. For a large misfit, larger cells changed the heats by up to 0.2 eV in our three tests, and may change them by more. This state has no moments, and no run started with one on the solute.", "On Cu1 the La would change the volume by +32.4 Å³, and has 8 Cu at 2.81 to 3.06 Å and 4 Sn at 3.00 to 3.12 Å. On Cu2 it would change the volume by +31.5 Å³, and has 8 Cu at 2.84 to 3.07 Å and 4 Sn at 2.98 to 3.03 Å.", "No site between the atoms was calculated. Each cell was relaxed again after the La had been pushed 0.3 Å off its place, so that no symmetry could hold it. That lowered the cell's energy by 0.03 eV for the lone La on Cu1, and the results above are for that form. A lower form may still have been missed. Zero-point motion and the entropy of vibrations are left out.", "The remaining notes are on the crystal's structure and ground state.", "Another structure of this formula, one from the Materials Project in space group P6_3/mmc, lies 5 meV per atom below the crystal."]}, "run_times": {"this_property": ["Choice of a supercell: 2 s on 16 vCPUs (Intel Xeon).", "r²SCAN single point (8 atoms, 1,512 k-points): 27 s on 4 vCPUs (Intel Xeon 6975P-C).", "r²SCAN single point, 10 runs: from 12 s (8 atoms, 1,512 k-points) to 7.7 min (64 atoms, 189 k-points) on 16 vCPUs (AMD EPYC), summing to 27 min.", "r²SCAN relaxation in a fixed cell, 10 runs (64 atoms, 3×3×3 k-mesh): from 55 s (4 steps) to 3.5 min (6 steps) on 16 vCPUs (AMD EPYC), summing to 20 min.", "Together these used 13 vCPU-hours.", "Its runs, timed or not, include those on the perfect crystal, but not any shared ones behind its elements' energies and its competing phases."]}}